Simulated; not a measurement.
{"formula": "C18H20O4", "space_group": "P-1", "property": "band gap", "method": {"name": "HSE06, without phonons or spin–orbit coupling, but for the values that name the coupling", "program": "dft", "known_error": "In our tests on crystals of molecules or rare-gas atoms, HSE06's gap was 2 to 4.6 eV narrower than our G₀W₀'s and 3.8 narrower than one measured band gap, though 0.3 above one edge of absorption."}, "notes": ["HSE06's band edges were sought on its k-mesh, at points where the ground state's bands lie at or near their edges, and where its own levels pointed to a narrower gap. So a place that symmetry doesn't fix is usually taken from those bands, and is only rough.", "Coordinates of k are in the reciprocal axes of the conventional cell."], "values": {"band_gap_eV": 4.82, "gap_type": "indirect", "valence_top_at": "zone-boundary point k = (0.5, 0, 0)", "conduction_bottom_at": "Γ", "least_direct_gap_eV": 4.9, "least_direct_gap_at": "near k = (0, 0.05, 0.13)", "band_gap_with_spin_orbit_eV": 4.82}, "structure": {"cell": {"a": 4.272, "b": 8.538, "c": 10.119, "alpha": 71.69, "beta": 86.37, "gamma": 84.4}, "sites": [["C", "2i", 0.0034, 0.2482, 0.0476], ["C", "2i", 0.0381, 0.7365, 0.1019], ["C", "2i", 0.1, 0.1709, 0.6971], ["C", "2i", 0.1307, 0.1549, 0.8373], ["C", "2i", 0.1017, 0.7009, 0.3824], ["C", "2i", 0.2434, 0.6102, 0.1826], ["C", "2i", 0.279, 0.0523, 0.6317], ["C", "2i", 0.2861, 0.7608, 0.7441], ["C", "2i", 0.2735, 0.5919, 0.3225], ["H", "2i", 0.1146, 0.3552, 0.0563], ["H", "2i", 0.1237, 0.6874, 0.4918], ["H", "2i", 0.1558, 0.1375, 0.0976], ["H", "2i", 0.1629, 0.6561, 0.7383], ["H", "2i", 0.2909, 0.0564, 0.8994], ["H", "2i", 0.2908, 0.108, 0.5187], ["H", "2i", 0.3809, 0.528, 0.1342], ["H", "2i", 0.4322, 0.4935, 0.3853], ["H", "2i", 0.5182, 0.0206, 0.67], ["H", "2i", 0.5327, 0.7512, 0.7078], ["O", "2i", 0.1218, 0.9024, 0.6585], ["O", "2i", 0.2995, 0.7584, 0.8828]], "relaxed_in": "r²SCAN+rVV10", "starting_structure": "a measured one from the Crystallography Open Database"}, "ground_state": {"method": "r²SCAN+rVV10", "program": "dft", "energy_above_hull_meV_per_atom": 207, "band_gap_eV": 4.03, "magnetic_order": "none"}, "notes_on_the_results": {"notes": ["Spin–orbit coupling doesn't change the gap in r²SCAN on this structure, and so is taken not to change HSE06's.", "The remaining notes are on the crystal's structure and ground state.", "Its volume ends 8% smaller than in the measured structure from which it began. The calculation leaves out thermal and zero-point expansion."]}, "run_times": {"this_property": ["HSE06 single point with band energies (42 atoms, 20 k-points, bands at 8 k-points): 28 s on 16 vCPUs (Intel Xeon).", "r²SCAN single point, 2 runs (42 atoms): 7 s (30 k-points) and 18 s (128 k-points) on 16 vCPUs (Intel Xeon).", "r²SCAN single point with band energies, 3 runs (42 atoms, 30 k-points): from 8 s (bands at 15 k-points) to 29 s (bands at 110 k-points) on 16 vCPUs (Intel Xeon), summing to 57 s.", "r²SCAN+SOC single point with band energies (42 atoms, 30 k-points, with a search for the band edges over many further k-points): 19 s on 16 vCPUs (Intel Xeon).", "Together these used 34 vCPU-minutes.", "Of these, the runs added for a study of the band edges with spin–orbit coupling (methods run: r²SCAN, r²SCAN+SOC) used 27 vCPU-minutes.", "A calculation may also rest on runs that weren't added for it."]}}